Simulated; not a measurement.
{"formula": "Fe3V5O16", "space_group": "P2", "property": "magnetic ground state among collinear orders", "method": {"name": "r²SCAN+U (U = 2.5 eV on Fe and 1 eV on V)", "program": "dft", "known_error": "On oxides and halides with a U in our tests, it told rightly whether a magnet has a net moment or is an antiferromagnet in 158 of 184, missed measured ordered moments by 0.3 μB on average, and gave an order to 10 of 11 that really have none. Its competing phases and elements may have used any of our builds. Put on one zero, their energies agreed within 0.13 meV per atom in nine of ten, but about one magnetic run in fifty ended in another state."}, "notes": ["The moments are spins alone, and a site's is that within a sphere whose radius is about 0.4 of its atom's shortest bond.", "A label such as Fe1 counts that element's sites, in the structure's order."], "caution": "Some of these results are doubtful; see the notes after them.", "structure": {"cell": {"a": 4.483, "b": 10.978, "c": 4.831, "beta": 90.35}, "sites": [["Fe", "1a", 0, 0, 0], ["Fe", "1b", 0, 0.3261, 0.5], ["Fe", "1c", 0.5, 0.7475, 0], ["V", "1a", 0, 0.5004, 0], ["V", "1b", 0, 0.8203, 0.5], ["V", "1c", 0.5, 0.252, 0], ["V", "1d", 0.5, 0.0745, 0.5], ["V", "1d", 0.5, 0.5738, 0.5], ["O", "2e", 0.2127, 0.8547, 0.8145], ["O", "2e", 0.2294, 0.4789, 0.3369], ["O", "2e", 0.2396, 0.3524, 0.8493], ["O", "2e", 0.2455, 0.9753, 0.3448], ["O", "2e", 0.2602, 0.7246, 0.3481], ["O", "2e", 0.2706, 0.5971, 0.8358], ["O", "2e", 0.2807, 0.2209, 0.3137], ["O", "2e", 0.2801, 0.1088, 0.8131]], "relaxed_in": "r²SCAN+U (U = 2.5 eV on Fe and 1 eV on V)", "starting_structure": "a calculated one from the Alexandria database"}, "values": {"magnetic_order": "ferrimagnetic", "kind_of_order_is_decided_in_this_method": true, "net_moment_μB_per_formula_unit": 3.0, "magnetisation_T": 0.15, "site_moments_μB": {"Fe1": -3.94, "Fe2": 3.91, "Fe3": 3.92, "V1": -0.81, "V2": 0.05, "V3": 0.06, "V4": -0.08, "V5": -0.79, "O1": 0.03, "O2": 0.13, "O3": 0.07, "O4": -0.05, "O5": 0.07, "O6": 0.13, "O7": 0.09, "O8": -0.07}, "list_of_orders": [{"order": "the ground state's order (spins opposed in all of the Fe3–V5 pairs at 3.08 Å, all of the Fe2–V1 pairs at 3.09 Å, all of the Fe1–Fe3 pairs at 3.58 Å and all of the Fe1–Fe2 pairs at 4.31 Å)", "energy_meV_per_magnetic_atom": -24}, {"order": "spins opposed in all of the Fe3–V5 pairs at 3.08 Å, all of the Fe2–V1 pairs at 3.09 Å, all of the Fe1–Fe3 pairs at 3.58 Å and none of the Fe1–Fe2 pairs at 4.31 Å", "energy_meV_per_magnetic_atom": -19.8}, {"order": "spins opposed in none of the Fe3–V5 pairs at 3.08 Å, none of the Fe2–V1 pairs at 3.09 Å, all of the Fe1–Fe3 pairs at 3.58 Å and all of the Fe1–Fe2 pairs at 4.31 Å", "energy_meV_per_magnetic_atom": -18.6}, {"order": "parallel spins", "energy_meV_per_magnetic_atom": 0}]}, "ground_state": {"method": "r²SCAN+U", "program": "dft", "energy_above_hull_meV_per_atom": 34}, "notes_on_the_results": {"notes": ["By their coarse meshes of k-points, the list's energies can be several meV off.", "Spins are opposed in all of the Fe3–V5 pairs at 3.08 Å and in all of the Fe2–V1 pairs at 3.08 Å.", "This is the lowest state found from 18 collinear starts. The list's distances and energies, per magnetic atom, are from rougher runs with fewer k-points, on the structure relaxed from parallel spins. With the two compared states relaxed and with the full k-points, this state lies 26 meV per magnetic atom below parallel spins. The list leaves out further states, from −17.4 up. The atoms that count as magnetic here are all of the Fe and 2/5 of the V.", "The electrons with a U may settle in several states, and this is the lowest that a search found in this cell.", "It is a half-metal, with its gap in the majority spin.", "The crystal comes out as a metal with its U, which suits insulators: a U favours moments, and an order of charges or orbitals that would open a gap can be missed."]}}